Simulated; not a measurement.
{"guest": "Ag", "face": "Al₃Ti(110)", "about": "Ag in place of Al, from the face inwards. That bears on whether it gathers at the face of a growing film of Al3Ti, or is buried in it. The face was cut from the crystal with a = 3.83, c = 8.61 Å, with Al outermost.", "method": "Plane-wave PAW DFT in VASP 6.6.1, with its usual datasets at 450 eV. rev-vdW-DF2 made the structures, from the proposals of the learned potential PET-MAD. RPBE, BEEF-vdW and r²SCAN+rVV10 are single points on those, with all lengths scaled to each one's own lattice. The face is an ideal one, in a small cell with no other defect, and energies are electronic unless they say otherwise. The slab is Al42Ti12, 10.8 Å thick with its lowest 18 atoms held, in a cell of 0.70 nm² by 24.3 Å. Its k-mesh is 3×3 for structures and 4×4 shifted for energies, which are extrapolated from a Gaussian smearing of 0.2 eV, and have a dipole correction. The slab's runs have no spin, and each state was tested for a magnet from one start in rev-vdW-DF2. Against rev-vdW-DF2's, lengths are +1.0% in RPBE, +0.1% in BEEF-vdW, -0.4% in r²SCAN+rVV10. The guest is counted from solid Ag, and the atom that it replaces from solid Al, which needn't be in equilibrium with this compound.", "search": "One Al atom was replaced in each of 4 of its planes, which belong to 2 unlike sublattices. Energies are compared within each. At each site, PET-MAD relaxed 32 starts up to 1.5 Å off the site, and DFT the lowest one or two that stayed within 2.4 Å of it and left the other atoms on theirs. Any structure in which whole planes of the film had slid was set aside, even if lower, since these values are for the unfaulted film. The guest may be lower between the atoms, on top of the face, or where a neighbour has filled the site, none of which is sought here, and nor is any barrier.", "known_errors": ["Our check against measurements, mostly quoted ones, had only lone atoms in pure metals, with no halogen and only two on a lattice site. It added the interstitials' zero-point energies. For the deepest H's energy against the enthalpy of solution in the bulk, in 14 cases (H), rev-vdW-DF2 was off by a mean 0.11 eV (24% of their mean size), and by 21% in the changes between them, which met our mark. The first figure is 42% in RPBE, 52% in BEEF-vdW and 23% in r²SCAN+rVV10. For the face's state against the deepest, beside the enthalpy of segregation, in 15 cases (C, S, Si and H), rev-vdW-DF2 was off by a mean 0.29 eV (23% of their mean size), and by 56% in the changes between them, which missed our mark. The first figure is 25% in RPBE, 25% in BEEF-vdW and 30% in r²SCAN+rVV10. Those on a lattice site were off by 0.70 eV (50%) and 0.75 eV (79%), against measurements that we had marked beforehand as weak.", "In random samples, the differences between a case's states and tops moved by a mean 0.01 eV (1% of their mean size) and at most 0.10 eV, in 174 cases, with two more k-points each way in rev-vdW-DF2. Lone atoms' formation energies then moved by a mean 0.01 eV (1% of their mean size) and at most 0.14 eV, in 171 cases. The Bader charges' grid wasn't tested.", "Our DFT code, a second code with its own datasets, differed on the energies between states and tops by a mean 0.02 eV (1% of their mean size) and at most 0.14 eV, in 122 cases, and in r²SCAN+rVV10 by a mean 0.02 eV (1% of their mean size) and at most 0.15 eV, in 122 cases. It didn't repeat the formation energies.", "On lattice sites, a larger slab moved those differences in rev-vdW-DF2 by a mean 0.11 eV (13% of their mean size) and at most 0.53 eV, in 18 cases, and the formation energies by a mean 0.09 eV (5% of their mean size) and at most 0.59 eV, in 20 cases.", "Between the atoms, a larger slab moved those differences in rev-vdW-DF2 by a mean 0.08 eV (4% of their mean size) and at most 0.37 eV, in 9 cases, and the formation energies by a mean 0.05 eV (4% of their mean size) and at most 0.20 eV, in 9 cases.", "With three times the starts, on the same potential, 1 of 119 states and 1 of 15 tops were new or over 0.05 eV lower."], "sites": [{"site_under_the_outermost_atoms_Å": 0.0, "sublattice": "A", "the_guest_lies": "in the site", "formation_energy_eV": {"rev-vdW-DF2": 0.52, "RPBE": 0.4, "BEEF-vdW": 0.5, "r²SCAN+rVV10": 0.69, "range": "0.29 eV, 55% of their mean size", "signs": "agree"}, "energy_over_that_at_5.4_Å_eV": {"rev-vdW-DF2": -0.44, "RPBE": -0.63, "BEEF-vdW": -0.7, "r²SCAN+rVV10": -0.47, "range": "0.26 eV, 46% of their mean size", "signs": "agree"}, "in_rev-vdW-DF2": {"move_off_the_site_Å": 0.14, "height_over_the_clean_face's_outermost_atoms_Å": 0.14, "nearest_neighbours_Å": {"Al": [2.69, 2.69, 2.76, 2.83, 2.83], "Ti": [2.95, 2.95]}, "bader_charge_e": -0.93, "largest_move_of_a_film_atom_Å": 0.05, "it_and_its_neighbours_Å": "Ag 0.00 0.00 0.14; Al 2.37 1.27 0.01; Al -2.37 -1.27 0.01; Al 0.00 0.00 -2.62; Al 2.21 -1.26 -1.10; Al -2.21 1.26 -1.10; Ti 0.20 2.57 -1.28; Ti -0.20 -2.57 -1.28"}}, {"site_under_the_outermost_atoms_Å": 1.1, "sublattice": "B", "the_guest_lies": "in the site", "formation_energy_eV": {"rev-vdW-DF2": 0.96, "RPBE": 0.98, "BEEF-vdW": 1.11, "r²SCAN+rVV10": 1.17, "range": "0.21 eV, 20% of their mean size", "signs": "agree"}, "energy_over_that_at_4.0_Å_eV": {"rev-vdW-DF2": -0.45, "RPBE": -0.44, "BEEF-vdW": -0.47, "r²SCAN+rVV10": -0.44, "range": "0.03 eV, 7% of their mean size", "signs": "agree"}, "in_rev-vdW-DF2": {"move_off_the_site_Å": 0.11, "height_over_the_clean_face's_outermost_atoms_Å": -1.0, "nearest_neighbours_Å": {"Al": [2.71, 2.71, 2.71, 2.71, 3.02, 3.02, 3.02, 3.02], "Ti": [2.82, 2.82, 3.05]}, "bader_charge_e": -1.2, "largest_move_of_a_film_atom_Å": 0.1, "it_and_its_neighbours_Å": "Ag 0.00 0.00 -1.00; Al 0.20 2.51 0.01; Al -2.19 1.24 0.01; Al 2.19 -1.25 0.01; Al -0.20 -2.51 0.01; Ti 2.48 1.31 -1.26; Ti -2.48 -1.31 -1.26; Al 0.21 2.52 -2.66; Al -2.20 1.24 -2.66; Al 2.20 -1.24 -2.66; Al -0.21 -2.52 -2.65; Ti 0.00 0.00 -4.05"}}, {"site_under_the_outermost_atoms_Å": 4.0, "sublattice": "B", "the_guest_lies": "in the site", "formation_energy_eV": {"rev-vdW-DF2": 1.41, "RPBE": 1.42, "BEEF-vdW": 1.58, "r²SCAN+rVV10": 1.61, "range": "0.20 eV, 13% of their mean size", "signs": "agree"}, "in_rev-vdW-DF2": {"move_off_the_site_Å": 0.08, "height_over_the_clean_face's_outermost_atoms_Å": -3.88, "nearest_neighbours_Å": {"Ti": [2.81, 2.81, 2.81, 2.83], "Al": [2.81, 2.81, 2.81, 2.81, 2.91, 2.91, 2.91, 2.91]}, "bader_charge_e": -1.15, "largest_move_of_a_film_atom_Å": 0.18, "it_and_its_neighbours_Å": "Ag 0.00 0.00 -3.88; Ti 0.00 0.00 -1.08; Ti -2.48 -1.31 -4.03; Al 0.20 2.51 -2.63; Al 2.19 -1.24 -2.63; Ti 2.48 1.31 -4.03; Al -2.19 1.24 -2.63; Al -0.20 -2.51 -2.63; Ti 0.00 0.00 -6.72; Al -2.18 1.24 -5.35; Al -0.20 -2.50 -5.35; Al 2.19 -1.24 -5.35; Al 0.20 2.51 -5.35"}}, {"site_under_the_outermost_atoms_Å": 5.4, "sublattice": "A", "the_guest_lies": "in the site", "formation_energy_eV": {"rev-vdW-DF2": 0.97, "RPBE": 1.03, "BEEF-vdW": 1.2, "r²SCAN+rVV10": 1.16, "range": "0.23 eV, 21% of their mean size", "signs": "agree"}, "in_rev-vdW-DF2": {"move_off_the_site_Å": 0.0, "height_over_the_clean_face's_outermost_atoms_Å": -5.36, "nearest_neighbours_Å": {"Al": [2.7, 2.7, 2.71, 2.73, 2.84, 2.84, 2.86, 2.86], "Ti": [2.9, 2.9, 2.92, 2.92]}, "bader_charge_e": -1.44, "largest_move_of_a_film_atom_Å": 0.05, "it_and_its_neighbours_Å": "Ag 0.00 0.00 -5.36; Al -2.39 -1.27 -5.35; Al 2.39 1.27 -5.35; Al 0.00 0.00 -2.65; Al 0.00 0.00 -8.08; Al 0.20 2.49 -6.71; Al -0.20 -2.49 -6.71; Al 2.17 -1.24 -3.97; Al -2.17 1.24 -3.97; Ti -2.24 1.28 -6.68; Ti 2.24 -1.28 -6.68; Ti -0.20 -2.57 -3.99; Ti 0.20 2.57 -3.99"}}], "run_times": ["rev-vdW-DF2 single points on a crystal at several volumes in VASP, 3 runs (1 to 4 atoms): 347 to 546 s each on 16 vCPUs (AMD EPYC).", "RPBE single points on a crystal at several volumes in VASP, 3 runs (1 to 4 atoms): 19 to 60 s each on 16 vCPUs (AMD EPYC).", "BEEF-vdW single points on a crystal at several volumes in VASP, 3 runs (1 to 4 atoms): 347 to 553 s each on 16 vCPUs (AMD EPYC).", "r²SCAN+rVV10 single points on a crystal at several volumes in VASP, 3 runs (1 to 4 atoms): 100 to 242 s each on 16 vCPUs (AMD EPYC).", "a search with the learned potential PET-MAD, 5 runs (54 atoms): 29 to 101 s each on 16 vCPUs (AMD EPYC, Intel Xeon).", "rev-vdW-DF2 relaxation of a slab in VASP, with the learned potential PET-MAD choosing the steps, 6 runs (54 atoms): 396 to 758 s each on 16 vCPUs (AMD EPYC, Intel Xeon).", "rev-vdW-DF2 single point on a slab in VASP, with Bader's charges by critic2, 5 runs (54 atoms): 403 to 1,061 s each on 16 vCPUs (AMD EPYC).", "RPBE, BEEF-vdW and r²SCAN+rVV10 single points on a slab in VASP, 5 runs (54 atoms): 1,388 to 2,560 s each on 16 vCPUs (AMD EPYC, Intel Xeon).", "rev-vdW-DF2 test for spin in VASP, 5 runs (54 atoms): 953 to 4,067 s each on 16 vCPUs (AMD EPYC)."]}